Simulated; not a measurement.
{"formula": "Pr3Ag4Sn4", "space_group": "Immm", "property": "plasma frequency and Fermi velocity", "method": {"name": "r²SCAN", "program": "Our DFT code and BoltzTraP2 26.3.1", "known_error": "In our tests on 28 metals, its plasma frequencies missed the measured ones by 13% in the median and were mostly too high, most of all in the magnets Fe and FeSn, at 1.7 and 2.6 times the measured."}, "notes": ["BoltzTraP2 interpolated the bands from 903 irreducible k-points. The sums over the Fermi surface are at 300 K, without spin–orbit coupling. The plasma frequency is Drude's, unscreened. All electrons are taken to have one mean free path λ, which isn't calculated. Correlations that make electrons heavier are left out.", "The remaining notes are on the crystal's structure and ground state.", "Pr is calculated as trivalent, with its 4f electrons held in the core, so their moment and levels are left out. Its PAW file is pslibrary's, regenerated with an added f projector that was set by agreement with VASP.", "The ground state's values with spin–orbit coupling are our DFT code's without it, plus the changes that VASP finds in r²SCAN, since our DFT code can't add it with our PAW files that hold 4f electrons in the core."], "structure": {"cell": {"a": 4.696, "b": 7.403, "c": 15.606}, "sites": [["Pr", "2a", 0, 0, 0], ["Pr", "4j", 0.5, 0, 0.3696], ["Ag", "8l", 0, 0.3067, 0.3304], ["Sn", "4h", 0, 0.1935, 0.5], ["Sn", "4i", 0, 0, 0.2156]], "relaxed_in": "r²SCAN", "starting_structure": "a calculated one from the Materials Project"}, "values": {"plasma_frequency_eV": 2.88, "rms_fermi_velocity_1e5_m_per_s": 6.25, "resistivity_times_mean_free_path_1e-16_ohm_m2": 39.3, "lowest_plasma_frequency_eV": 2.16, "highest_plasma_frequency_eV": 3.57, "resistivity_times_mean_free_path_along_best_axis_1e-16_ohm_m2": 27.2, "resistivity_times_mean_free_path_along_worst_axis_1e-16_ohm_m2": 67.2}, "ground_state": {"method": "r²SCAN", "program": "our DFT code", "energy_above_hull_meV_per_atom": 0, "magnetic_order_without_4f_moments": "none"}, "notes_on_the_results": {"notes": ["The plasma frequency is 3.57 eV along a, 2.72 along b and 2.16 along c, with a root mean square of 2.88. On their own k-mesh, these sums have 0.20 states per eV and atom at the Fermi level.", "The resistivity times λ is 27.2 × 10⁻¹⁶ Ω m² along a, 40.4 along b and 67.2 along c, with a harmonic mean of 39.3."]}, "run_times": {"this_property": ["Our DFT code, r²SCAN single point with band energies, 7 runs (11 atoms, 200 k-points): from 10 s (bands at 65 k-points) to 47 s (bands at 903 k-points) on 16 vCPUs (AMD EPYC), summing to 2.8 min.", "BoltzTraP2, band interpolation and Boltzmann transport, 4 runs (11 atoms): from 3 s (4 bands, 65 irreducible k-points) to 6 s (5 bands, 903 irreducible k-points) on 4 vCPUs (AMD EPYC), summing to 16 s.", "Together these used 46 vCPU-minutes."]}}